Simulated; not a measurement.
{"formula": "Gd3GaO6", "space_group": "Cmc2_1", "property": "surface energy and band edges", "of": {"face": "(1 1 1)", "terminations": ["half a plane of O, with Gd at 0.23 Å and Gd at 0.87 Å beneath it as cut", "Gd, with half a plane of O at 0.51 Å and O at 0.80 Å beneath it as cut"]}, "method": {"name": "r²SCAN on a slab", "program": "dft"}, "notes": ["The cut isn't flat, but goes round some atoms.", "The cut breaks 21.8 Gd–O (2.23 to 2.61 Å) bonds per nm², for the two new faces together.", "The slab's two sides differ, so its energy and stress are their means, and any pair of numbers is in the order of the terminations.", "The slab is bare and stoichiometric. A learned potential (PET-OMat, with Tb for Gd) chose its cut.", "The remaining notes are on the crystal's structure and ground state.", "The gap in r²SCAN is typically 20 to 30% too narrow, by our tests.", "r²SCAN can choose the wrong magnetic order, or give one to a crystal that really has none."], "caution": "Some of these results are doubtful; see the notes after them.", "structure": {"cell": {"a": 8.984, "b": 11.264, "c": 5.477}, "sites": [["Gd", "4a", 0, 0.1032, 0], ["Gd", "8b", 0.193, 0.3944, 0.0452], ["Ga", "4a", 0, 0.3074, 0.5777], ["O", "4a", 0, 0.2846, 0.2456], ["O", "4a", 0, 0.4594, 0.7142], ["O", "8b", 0.1563, 0.2375, 0.7508], ["O", "8b", 0.16, 0.0152, 0.2741]], "relaxed_in": "r²SCAN", "starting_structure": "a measured one from the Crystallography Open Database", "slab": {"atoms": 100, "thickness_A": 21.6, "surface_cell": {"a": 7.2, "b": 9.05, "gamma": 79.8}}}, "values": {"mean_surface_energy_J_per_m2": null, "ionisation_energy_eV": null, "electron_affinity_eV": null}, "ground_state": {"method": "r²SCAN", "program": "dft", "energy_above_hull_meV_per_atom": 0, "magnetic_order": "antiferromagnetic", "kind_of_order_is_decided_in_this_method": false}, "notes_on_the_results": {"notes": ["As cut, the slab has an electric field inside, from a polar cut or from charge that passes between its sides, and it wasn't relaxed. Another termination of this face needn't have one. Such a field tilts a slab's levels, and makes its energy depend on its thickness. So its figures are unreliable, and none is given as a value.", "The remaining notes are on the crystal's structure and ground state.", "The magnetic order is undecided, since the lowest states are too close to rank with confidence."], "on_the_method": {"known_error": "None applies, since it gives no value."}}, "run_times": {"this_property": ["The learned potential PET-OMat, first guess at the structure, which DFT may not use (20 atoms): 13 s on 4 vCPUs (AMD EPYC).", "The learned potential PET-OMat, screening and relaxations of candidate slabs, 5 runs: from 56 s (at most 96 atoms, 1 face) to 5.7 min (at most 96 atoms, 12 faces) on 16 vCPUs, summing to 13 min.", "r²SCAN relaxation in a fixed cell, 6 runs (spin-polarised, cell with vacuum): from 3.5 min (40 atoms, 6 k-points, 7 steps) to 2.2 h (120 atoms, 4 k-points, 7 steps) on 16 vCPUs (AMD EPYC), summing to 3.3 h.", "r²SCAN single point, 18 runs (spin-polarised): from 34 s (20 atoms, 60 k-points) to 84 min (120 atoms, 6 k-points, cell with vacuum) on 16 vCPUs, summing to 3.4 h.", "r²SCAN single point (120 atoms, 40 k-points, spin-polarised, cell with vacuum): 5.5 h on 32 vCPUs (Intel Xeon).", "r²SCAN single point with band energies, 3 runs (spin-polarised, cell with vacuum): from 13 min (60 atoms, 12 k-points, bands at 22 k-points) to 84 min (120 atoms, 6 k-points, bands at 17 k-points) on 16 vCPUs (AMD EPYC), summing to 2.1 h.", "r²SCAN single point with band energies (20 atoms, 36 k-points, bands at 1 k-point, spin-polarised): 80 s on 4 vCPUs (AMD EPYC).", "HSE06 single point with band energies (20 atoms, 36 k-points, bands at 2 k-points, spin-polarised): 5.6 min on 16 vCPUs (AMD EPYC).", "HSE06 single point, 2 runs (40 atoms, 6 k-points, spin-polarised, cell with vacuum): 34 to 38 min each on 16 vCPUs.", "HSE06 single point (80 atoms, 4 k-points, spin-polarised, cell with vacuum): 3.1 h on 32 vCPUs (Intel Xeon).", "r²SCAN single point, with its SCF unconverged (120 atoms, 6 k-points, spin-polarised, cell with vacuum): 4.0 h on 16 vCPUs (AMD EPYC).", "r²SCAN single point, out of memory (120 atoms, 6 k-points, spin-polarised, cell with vacuum): 2 s on 32 vCPUs (AMD EPYC).", "Together these used 503 vCPU-hours.", "These runs were for 6 cuts of its faces together."]}}